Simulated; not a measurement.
{"formula": "SrWF6", "space_group": "R-3", "property": "refractive index and optical absorption", "method": {"name": "r²SCAN+U by independent particles, moved to HSE06's gap, without excitons, local fields, phonons or spin–orbit coupling", "program": "dft", "known_error": "We have no test on magnets, and in our tests on 54 other crystals with direct gaps over 1.2 eV, it missed the refractive index measured below the gap by 3% on average."}, "notes": ["In a magnet one shift for all transitions is crude, and those within an ion's own shell, which colour many such crystals, are missing. If p, d or f levels of W form a band edge, spin–orbit coupling mixes them, which can brighten a weak or forbidden transition, though not one that parity forbids, and can shrink the spread between polarisations.", "Spin–orbit coupling, which is left out, may change the gap and this spectrum.", "The onsets share the error of HSE06's gap. In our one test on a magnet of a 4d or 5d metal HSE06's gap was about 2 eV wider than the measured one, and in 44 magnetic insulators of 3d metals it missed by 0.7 eV on average.", "Coordinates of k are in the reciprocal axes of the conventional cell.", "The remaining notes are on the crystal's structure and ground state.", "The gap in r²SCAN+U may be too narrow, but a U on Mo or W can also open a gap in a crystal that is really a metal.", "The magnetic orders were compared without spin–orbit coupling, which is strong on W, and can change which is lowest.", "r²SCAN+U can choose the wrong magnetic order, or give one to a crystal that really has none."], "caution": "Some of these results are doubtful; see the notes after them.", "values": {"refractive_index_at_long_wavelengths": 1.49, "electronic_permittivity": 2.22, "refractive_index_at_589_nm": 1.51, "refractive_index_at_589_nm_by_polarisation": {"across c": 1.5, "along c": 1.53}, "birefringence_at_long_wavelengths": 0.013, "birefringence_at_589_nm": 0.025, "abbe_number": null, "onset_of_direct_absorption_at_1_per_μm_eV": 6.15, "onset_above_band_gap_eV": 4.06, "onset_of_direct_absorption_at_10_per_μm_eV": 6.41, "direct_absorption_at_589_nm_per_μm": 0, "efficiency_of_an_ideal_solar_cell_0.5_μm_thick_by_direct_absorption_percent": 1.2}, "structure": {"cell": {"a": 5.52, "c": 15.954}, "sites": [["Sr", "3a", 0, 0, 0], ["W", "3b", 0, 0, 0.5], ["F", "18f", 0.0415, 0.3889, 0.2419]], "relaxed_in": "r²SCAN+U (U = 3 eV on W)", "starting_structure": "a guess, made by putting other elements into another crystal's structure, and relaxing or resizing it with learned potentials"}, "ground_state": {"method": "r²SCAN+U", "program": "dft", "energy_above_hull_meV_per_atom": 0, "magnetic_order": "ferromagnetic", "kind_of_order_is_decided_in_this_method": false}, "notes_on_the_results": {"notes": ["Every transition is moved down by 0.21 eV, which makes the least direct gap 2.17 eV, as in HSE06. The band gap in HSE06 is 2.09 eV, and without phonons nothing is absorbed between the two.", "The transition across r²SCAN+U's least direct gap, at a point near k = (0.31, −0.23, 0.42), is forbidden or nearly so: its Kane energy 2|p|²/m is under 0.01 eV. No transition at that point up to 3.0 eV higher has a mean Kane energy of 1 eV.", "Direct absorption that is under 1 per μm, but can still matter in a thick piece, begins at the least direct gap of 2.17 eV.", "Some polarisation reaches 1 per μm at 2.19 eV, but from 2.25 to 6.14 eV none does, and only at 6.16 eV do they all. By axis, it is first reached at 6.16 eV across c and 2.19 eV along c. In between, the strongest absorption falls back to 0.00 per μm, at 2.42 eV.", "Up to 9 eV, the mean ε₂, smoothed by 0.1 eV, has peaks of 1.3 at 6.6 eV, 1.1 at 7.5 eV and 1.9 at 8.7 eV.", "The mean index rises by 0.0037 from 656 to 486 nm, for an Abbe number of 136.9, which doesn't count, since the crystal absorbs at or near those wavelengths.", "Sunlight (AM1.5G) offers 12.8 mA/cm² above the band gap of 2.09 eV, of which a film 500 nm thick on a mirror, with no reflection at its front, absorbs 0.7 by direct transitions. With only the radiative loss of a perfect absorber with that gap, a film's efficiency would be 1.2%.", "A weaker band lies below the main absorption, and the onset at 1 per μm may be either's.", "The remaining notes are on the crystal's structure and ground state.", "The magnetic order is undecided, since the lowest states are too close to rank with confidence.", "The gap depends on the order: in r²SCAN+U and on the same k-points, another state, with opposed spins and no net moment, has a gap that is 0.13 eV wider."]}, "run_times": {"this_property": ["HSE06 single point with band energies, 2 runs (8 atoms, 4×4×4 k-mesh, bands at 1 k-point, spin-polarised): 24 to 26 s each on 16 vCPUs (AMD EPYC).", "PBEsol+U single point, 2 runs (8 atoms, 25 k-points, spin-polarised): 5 s each on 4 vCPUs (AMD EPYC).", "PBEsol+U search for the lowest filling of the orbitals (8 atoms, 25 k-points, spin-polarised, light settings): 9 s on 4 vCPUs (AMD EPYC).", "r²SCAN+U single point with independent-particle optics (8 atoms, 392 k-points, 73 bands, k·p interpolation between the k-points, spin-polarised): 27 s on 16 vCPUs (AMD EPYC).", "r²SCAN+U single point with independent-particle optics (8 atoms, 392 k-points, 1 k-point for the optics, 23 empty bands, spin-polarised): 15 s on 16 vCPUs (AMD EPYC).", "Together these used 26 vCPU-minutes."]}}